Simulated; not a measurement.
{"conductor": "Ag (fcc)", "boundary": "Σ5 (001) twist boundary", "disorientation_deg": 36.9, "series": ["The resistance of grain boundaries in Ag (fcc): twist on (001)", "The resistance of the Σ5 (001) twist boundary in cubic conductors"], "method": "Landauer transmission at zero bias between two semi-infinite perfect crystals, from plane-wave PAW DFT in our DFT code, in r²SCAN, PBEsol and LAK (the meta-GGA of Lebeda, Aschebrock and Kümmel), all on one structure. The junction's potential comes from a slab of 120 atoms, with about 15 Å or more of each crystal, k-points that span 38 Å or more, a Gaussian smearing of 0.1 eV and no search for lower electronic states. Each crystal's potential comes from a bulk run of its own. The plane waves fade out smoothly around 420 eV in r²SCAN, 330 eV in PBEsol and 570 eV in LAK. The conductance per area, G, is averaged over the electrons' energies at 300 K, with the atoms at rest, and is summed over 1,688 inequivalent k-points in r²SCAN, which the program refined. With G₁ and G₂ the perfect crystals' ballistic conductances, the specific resistance is 1/G − (1/G₁ + 1/G₂)/2, a formula that takes the arriving electrons' directions to be randomised. 1 fΩ m² is 10⁻¹⁵ Ω m². In r²SCAN, PBEsol and LAK we left out the program's second self-consistent run, at 300 K and on refined k-points.", "structure_found_by": "The clean boundary is flat, ordered and at 0 K. 7,964 trials on interatomic potentials, ranked by the learned potential PET-MAD, proposed its forms. r²SCAN relaxed the best in a periodic bicrystal, whose boundaries are about 16 Å apart, and this is the lowest that ended soundly, or the simplest that ties with it. It was then set between two perfect crystals at r²SCAN's lattice, which were held at the offset of that bicrystal's grains, and r²SCAN relaxed the 21 Å between them again, in a slab with about 7 Å or more of each.", "tests": "On 15 ordered grain boundaries in 11 conductors, 25 Å of each crystal in the slab changed the resistance by at most 0.5%. Relaxing a region about 10 Å thicker around each of those boundaries changed its resistance by at most 2%. As a second code, SIESTA with TBtrans repeated 200 of our smaller ordered boundaries in PBEsol, on the same structures and by the same formula. Of those, 95 had a guest, and 183 were drawn at random. It gave no result on 2 more. Our DFT code's whole resistance differed from SIESTA's by a median 1.3%, and by at most 20%.", "lab_check": "This method missed its lab check. As a share of what measured polycrystals show for each boundary crossed, which is itself uncertain by up to twofold, the median resistance of clean coincidence boundaries was about 90% in Al, 20% in Cu and 20% in Ni. Against less certain measurements it was about 50% in Au and 80% in Mo. Aluminium's coherent twin resisted 9 times as much as in its one measurement, in each of two programs. Earlier studies by this method missed too, as real boundaries in bulk metals resisted more than the calculated ones.", "results": {"r²SCAN": {"specific_resistance_fOhm_m2": 0.195, "conductance_per_fOhm_m2": 0.7333, "perfect_crystal's_ballistic_conductance_per_fOhm_m2": 0.856, "percent_of_channels_reflected": 14.3, "percent_that_must_reflect_for_want_of_a_channel_at_the_same_wavevector_of_this_cell": 4.0, "program's_estimate_of_the_k_sum's_error_in_the_conductance_percent": 0.2}, "PBEsol": {"specific_resistance_fOhm_m2": 0.204, "conductance_per_fOhm_m2": 0.7251, "perfect_crystal's_ballistic_conductance_per_fOhm_m2": 0.851, "percent_of_channels_reflected": 14.8, "percent_that_must_reflect_for_want_of_a_channel_at_the_same_wavevector_of_this_cell": 4.0, "program's_estimate_of_the_k_sum's_error_in_the_conductance_percent": 0.1}, "LAK": {"specific_resistance_fOhm_m2": 0.184, "conductance_per_fOhm_m2": 0.7385, "perfect_crystal's_ballistic_conductance_per_fOhm_m2": 0.855, "percent_of_channels_reflected": 13.6, "percent_that_must_reflect_for_want_of_a_channel_at_the_same_wavevector_of_this_cell": 4.0, "program's_estimate_of_the_k_sum's_error_in_the_conductance_percent": 0.2}}, "range_across_methods_as_percent_of_their_mean": 10.0, "resistivity_that_one_such_boundary_across_a_line_every_10_nm_would_add_uOhm_cm": {"r²SCAN": 1.95, "PBEsol": 2.04, "LAK": 1.84}, "copper_calculated_likewise": {"boundary": "Σ5 (001) twist boundary", "specific_resistance_fOhm_m2": {"r²SCAN": 0.158, "PBEsol": 0.16, "LAK": 0.156}, "this_boundary's_over_that": {"r²SCAN": 1.2, "PBEsol": 1.3, "LAK": 1.2}}, "the_boundary": {"about": "In r²SCAN, for the clean boundary in the periodic bicrystal. A bond joins atoms within 3.5 Å. An atom is disturbed if its neighbours lie, as a root mean square, over a tenth of the shortest bond from their places in either grain.", "lattice_constants_A": [4.105, 4.105, 4.105], "energy_J_m2": 0.452, "excess_volume_A3_per_A2": 0.34, "repeat's_area_A2": 42.1, "the_boundary's_plane_is": "no mirror or glide plane", "disturbed_atoms_per_nm2": 23.7, "net_bonds_missing_per_nm2": 19.0, "shortest_distances_A": {"bicrystal": {"Ag–Ag": 2.7}, "bulk": {"Ag–Ag": 2.9}}}, "its_electrons": {"method": "r²SCAN", "percent_reflected_at_0.15_eV_below_the_Fermi_level_at_it_and_0.15_eV_above": [13, 14, 16], "least_and_most_Bader_charge_e": {"between_the_crystals": {"Ag": [-0.01, 0.01]}, "in_the_lower_crystal": {"Ag": 0.0}}}, "structure": {"repeat_in_the_plane_A": [[6.4907, 0.0, 0.0], [0.0, 6.4907, 0.0]], "lower_crystal": {"fills_the_heights_below_A": 5.303, "vectors_A": [[-1.2981, 2.5963, 0.0], [-2.5963, -1.2981, 0.0], [1.9472, -0.6491, 2.0525]], "atoms_A": [["Ag", 1.947, 2.596, 8.382]]}, "atoms_between_A": [["Ag", 0.001, 3.246, 6.333], ["Ag", 3.894, 1.947, 6.331], ["Ag", 1.297, 0.648, 6.333], ["Ag", 5.193, 5.84, 6.333], ["Ag", 2.595, 4.544, 6.333], ["Ag", 5.841, 1.296, 8.38], ["Ag", 1.946, 2.597, 8.38], ["Ag", 3.243, -0.001, 8.38], ["Ag", 4.544, 3.894, 8.38], ["Ag", 0.648, 5.192, 8.391], ["Ag", 3.893, 1.946, 10.425], ["Ag", -0.002, 3.236, 10.437], ["Ag", 1.298, 0.656, 10.437], ["Ag", 5.183, 5.842, 10.437], ["Ag", 2.603, 4.541, 10.437], ["Ag", 0.648, 5.191, 12.432], ["Ag", 3.26, 0.029, 12.504], ["Ag", 1.976, 2.579, 12.505], ["Ag", 5.81, 1.313, 12.504], ["Ag", 4.526, 3.863, 12.505], ["Ag", 5.215, 5.769, 14.493], ["Ag", 1.224, 0.624, 14.493], ["Ag", 0.07, 3.267, 14.494], ["Ag", 2.572, 4.615, 14.495], ["Ag", 3.891, 1.945, 14.772], ["Ag", 0.644, 5.188, 16.702], ["Ag", 5.813, 2.518, 16.979], ["Ag", 4.465, 0.017, 16.98], ["Ag", 1.965, 1.364, 16.981], ["Ag", 3.311, 3.865, 16.981], ["Ag", 0.011, 0.613, 18.969], ["Ag", 1.276, 3.269, 18.97], ["Ag", 5.217, 4.554, 18.969], ["Ag", 2.561, 5.819, 18.97], ["Ag", 3.889, 1.941, 19.042], ["Ag", 1.934, 1.29, 21.037], ["Ag", 5.844, 2.591, 21.037], ["Ag", 3.239, 3.896, 21.037], ["Ag", 4.539, 6.476, 21.037], ["Ag", 0.643, 5.186, 21.049], ["Ag", 3.889, 1.94, 23.083], ["Ag", 2.591, 5.836, 23.094], ["Ag", 5.186, 4.535, 23.094], ["Ag", 1.294, 3.238, 23.094], ["Ag", 6.484, 0.642, 23.094], ["Ag", 0.643, 5.185, 25.142], ["Ag", 5.835, 2.588, 25.141], ["Ag", 4.537, 6.484, 25.141], ["Ag", 3.241, 3.886, 25.141], ["Ag", 1.942, 1.291, 25.141]], "upper_crystal": {"fills_the_heights_above_A": 26.171, "vectors_A": [[-2.5963, 1.2981, 0.0], [-1.2981, -2.5963, 0.0], [1.9472, 0.6491, 2.0525]], "atoms_A": [["Ag", 5.187, 4.535, 23.092]]}}, "run_times": ["r²SCAN relaxation between two leads, in our DFT code (80 atoms): 111 s on 32 vCPUs (AMD EPYC 9755).", "r²SCAN transmission in our DFT code (120 atoms): 2,448 s on 32 vCPUs (AMD EPYC).", "PBEsol transmission in our DFT code (120 atoms): 2,052 s on 32 vCPUs (AMD EPYC).", "LAK transmission in our DFT code (120 atoms): 14,509 s on 32 vCPUs (Intel Xeon)."]}